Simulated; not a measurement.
{"material": "amorphous Si₉₀Al₁₀ oxynitride with 20% N", "nominal_atomic_percent": {"Al": 3.61, "N": 12.79, "O": 51.15, "Si": 32.46}, "how_its_cells_were_made": "The learned potential PET-MAD-S 1.6 cooled 6 melts of about 99 atoms (starting temperature 4100 to 4400 K) at 91 to 98 K/ps, with its pressure corrected to DFT's, to 45% of their starting temperature, and then to 300 K in a few ps. VASP, in r²SCAN+rVV10 without spin, then relaxed each glass's atoms and volume at 0 K. Springs kept the hot anions from pairing. So fast a quench leaves more disorder than a real glass has, and the composition may really crystallise or unmix.", "cell": "Number 3 of 6. One cell's values scatter about the glass's.", "atoms_in_the_cell": {"Al": 3, "N": 13, "O": 51, "Si": 33}, "structure": {"method": "A learned potential's quench, last relaxed in r²SCAN+rVV10 by our DFT code.", "cubic_cell_side_angstrom": 10.766, "positions_angstrom": {"Al": [[7.06, 4.0, 7.03], [8.15, 7.32, 7.47], [0.12, 8.62, 6.77]], "N": [[2.95, 6.62, 4.97], [3.0, 3.91, 5.12], [0.31, 7.82, 2.17], [7.07, 2.92, 2.15], [3.16, 1.48, 6.79], [0.56, 8.4, 4.9], [5.28, 3.43, 3.68], [10.56, 4.25, 9.23], [2.94, 7.31, 1.17], [0.44, 5.68, 4.18], [8.08, 3.33, 8.44], [9.79, 7.14, 6.67], [4.41, 3.69, 1.04]], "O": [[1.89, 4.29, 0.23], [1.76, 7.65, 6.95], [4.21, 6.31, 7.67], [4.65, 9.36, 2.46], [0.04, 10.35, 6.86], [6.89, 5.82, 7.62], [0.57, 6.59, 10.63], [1.29, 3.67, 6.94], [2.55, 4.86, 2.73], [5.23, 9.1, 8.11], [1.84, 2.44, 2.05], [7.75, 1.06, 7.02], [1.49, 9.18, 0.05], [4.38, 9.44, 10.54], [5.34, 1.0, 2.31], [6.94, 9.4, 10.18], [2.85, 0.24, 1.59], [10.17, 2.04, 7.4], [5.33, 4.5, 9.32], [9.18, 7.04, 3.92], [9.38, 5.51, 1.81], [6.88, 1.22, 4.44], [5.08, 8.09, 5.59], [7.34, 8.66, 6.68], [9.38, 1.06, 5.06], [2.85, 9.58, 5.92], [3.63, 0.57, 4.17], [4.03, 2.2, 9.41], [2.89, 8.01, 9.11], [9.52, 9.49, 0.07], [5.29, 10.57, 6.09], [8.13, 5.36, 10.28], [9.16, 0.84, 9.37], [8.28, 0.78, 1.04], [8.93, 3.05, 0.21], [0.72, 10.58, 2.94], [5.45, 3.4, 6.53], [4.79, 7.0, 3.16], [1.07, 1.71, 5.31], [8.0, 7.54, 0.91], [1.52, 2.11, 8.94], [2.0, 5.58, 8.69], [5.4, 5.49, 5.19], [8.64, 7.77, 9.06], [0.22, 0.88, 0.64], [2.53, 8.69, 3.52], [6.58, 5.44, 1.71], [6.39, 2.34, 10.45], [5.71, 7.13, 9.69], [2.73, 10.65, 8.98], [8.0, 3.33, 5.68]], "Si": [[0.5, 3.1, 8.2], [8.29, 8.52, 10.41], [1.06, 5.21, 9.97], [3.76, 8.0, 2.38], [1.37, 0.88, 1.8], [2.28, 8.17, 5.3], [7.96, 1.74, 5.51], [2.73, 6.85, 8.06], [0.87, 8.99, 3.28], [2.86, 9.37, 9.96], [5.77, 4.09, 2.14], [5.56, 8.77, 9.66], [10.28, 6.88, 5.11], [5.01, 3.18, 10.24], [4.76, 3.98, 5.19], [6.17, 2.02, 3.26], [2.71, 3.78, 1.53], [8.91, 4.07, 9.72], [2.15, 5.24, 4.27], [5.51, 5.94, 8.61], [8.61, 1.76, 8.18], [7.99, 5.94, 1.03], [4.09, 0.07, 2.65], [7.63, 2.23, 0.76], [2.94, 1.4, 8.52], [1.39, 7.69, 0.79], [3.74, 0.17, 5.75], [10.25, 6.42, 2.82], [2.21, 2.7, 5.98], [10.62, 0.97, 6.07], [5.82, 9.12, 6.61], [4.64, 6.81, 4.75], [9.55, 0.32, 0.12]]}}, "density": {"method": "The volume that VASP's r²SCAN+rVV10 gave after the learned potential's quench.", "known_error": "It was 4% from the measured density (root mean square) in 45 oxide glasses and dense films.", "g_per_cm3": 2.67}, "thermal_conductivity": {"method": "Calculated by the harmonic theory of Allen and Feldman, in r²SCAN+rVV10 without spin, by our plane-wave PAW DFT code. That relaxed the cell's atoms again at its volume, to 0.003 eV/Å, and found its force constants by perturbation theory, at 500 eV and Γ. They were interpolated to 4×4×4 wavevectors, with the long-ranged forces of the Born charges. A mode's diffusivity sums its couplings to the others by the heat flux, and we gave that sum's delta function a Gaussian's standard deviation of 1.6 meV, which is four spacings of the lower half of the modes. The modes have Bose–Einstein statistics, and the structure is frozen at every temperature. Anharmonicity, the long free paths of sound waves, any electrons' heat and a film's interfaces are left out.", "known_error": "It usually reads low, and it failed its check on films. For about 55 bulk oxide glasses at room temperature, it gave a median 0.8 of the measured value, and 0.65 to 1.1 for eight in ten. About a quarter of those were measured as diffusivities, which we multiplied by our own heat capacities. For 19 oxide and nitride films the median was 0.8 too, but that range was 0.5 to 1.6, and it predicted the changes between one laboratory's films no better than assuming none. In–Zn and In–Ga–Zn oxides read 0.45 to 0.75, and no oxide of Hf or Zr could be checked. Other temperatures are nearly unchecked, and the cold values can be much lower still, as Si₃N₄'s was at 100 K.", "at_300_k_w_per_m_k": 0.998, "along_x_y_and_z_at_300_k_w_per_m_k": [0.937, 1.06, 0.994], "by_temperature_w_per_m_k": {"100 K": 0.426, "150 K": 0.638, "200 K": 0.794, "250 K": 0.91, "300 K": 0.998, "400 K": 1.12, "500 K": 1.2, "600 K": 1.25}}, "dielectric_response": {"method": "Perturbation theory in r²SCAN+rVV10 by our DFT code, on a shifted 2×2×2 mesh, with the ions' part from the harmonic modes at Γ. One soft mode can dominate that part in a cell.", "known_error": "These weren't themselves checked against measurements. In 356 oxide cells both constants were a median 2% above those of a method in VASP, whose static constant erred by about 25% against measured oxides. That one was 1.6 to 1.8 times too high for five of nine films with much La or Zr, and only 0.4 to 0.6 of the four highest measured constants, those of Nb₂O₅, SrTa₂O₆, LaLuO₃ and a bismuth borate.", "electronic_dielectric_constant": 2.66, "static_dielectric_constant": 5.3, "mean_born_charges_e": {"Al": 2.74, "N": -2.01, "O": -1.73, "Si": 3.22}}, "run_times": ["r²SCAN+rVV10 relaxation, perturbation theory with a field and Allen–Feldman sums in our DFT code (100 atoms): 336 s on 16 vCPUs (AMD EPYC)."]}